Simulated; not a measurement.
{"formula": "Ru2AlP", "space_group": "P4/mmm", "property": "relaxed structure and formation energy", "method": {"name": "r²SCAN", "program": "dft", "known_error": "On compounds other than oxides and halides in our tests, it missed measured formation enthalpies by 0.06 eV per atom and volumes by 1.6% on average. Its competing phases and elements may have used any of our builds. Put on one zero, their energies agreed within 0.13 meV per atom in nine of ten, but about one magnetic run in fifty ended in another state."}, "notes": ["A learned potential took the relaxation's first steps, and DFT finished it. No distortion of lower symmetry was looked for, except any that an order of spins or orbitals brings, so the crystal may be unstable against one.", "The hull is built from a list of measured and predicted phases of these elements, in the same method. Most of those were relaxed by a learned potential and then loosely by DFT, which in a few left the potential's cell as it was.", "In our tests the cohesive energies of 22 transition metals missed by 0.4 eV per atom on average, and a compound carries its elements' errors in proportion.", "The states at the Fermi level are averaged over about 0.1 eV.", "The formation energy is relative to hcp Ru, fcc Al and black P (measured enthalpies usually start from red P or else from white P, which lies higher)."], "structure": {"cell": {"a": 2.924, "c": 5.952}, "sites": [["Ru", "2g", 0, 0, 0.2654], ["Al", "1c", 0.5, 0.5, 0], ["P", "1d", 0.5, 0.5, 0.5]], "relaxed_in": "r²SCAN", "before_relaxation": {"source": "a calculated one from the Alexandria database", "space_group": "P4/mmm", "cell": {"a": 2.946, "c": 5.997}, "sites": [["Ru", "2g", 0, 0, 0.2649], ["Al", "1c", 0.5, 0.5, 0], ["P", "1d", 0.5, 0.5, 0.5]]}}, "values": {"formation_energy_eV_per_atom": -0.596, "energy_above_hull_meV_per_atom": 87, "cohesive_energy_eV_per_atom": 5.49, "band_gap_eV": 0.0, "states_at_fermi_level_per_eV_per_atom": 0.16, "unenhanced_sommerfeld_coefficient_mJ_per_K2_per_mol_of_atoms": 0.37, "density_g_per_cm3": 8.49, "volume_Å3_per_atom": 12.72, "magnetic_order": "none", "dimensions_of_bonding": 3, "is_polar": false, "nearest_neighbours_Å": {"Ru–P": 2.5, "Ru–Al": 2.6}, "neighbours": {"Ru": "4 P at 2.50 Å, 4 Al at 2.60 Å and 6 Ru (1 at 2.79, 4 at 2.92 and 1 at 3.16 Å)", "Al": "8 Ru at 2.60 Å, 4 Al at 2.92 Å and 2 P at 2.98 Å", "P": "8 Ru at 2.50 Å and 2 Al at 2.98 Å"}, "lowest_mixture_of_other_formulas": [{"formula": "Ru6Al5P", "space_group": "Immm", "share_of_atoms": 0.6, "formation_energy_eV_per_atom": -0.717, "structure_is_by_analogy": true}, {"formula": "RuP", "space_group": "Pnma", "share_of_atoms": 0.4, "formation_energy_eV_per_atom": -0.631, "structure_is_from": "the Materials Project"}], "energy_above_that_mixture_meV_per_atom": 87}, "notes_on_the_results": {"notes": ["Through its 4 P, Ru shares a face with 1 Ru, edges with 8 Ru, and corners with 8 Ru (Ru–P–Ru 112 to 180°). That count leaves out Al.", "Another structure of this formula, one built by analogy with a form of MgRu₂P, in space group Cmcm, lies 71 meV per atom below the crystal. That structure has a formation energy of −0.667 eV per atom and 13.5 Å³ per atom, and is listed with 8 atoms in its primitive cell. On its own mesh of k-points, that structure's gap is zero in r²SCAN.", "No lower state came from starting with parallel spins.", "Its electrons could fill whole bands, but these overlap the next by at least 1.55 eV."]}, "run_times": {"relaxation_and_ground_state": ["The learned potential PET-MAD, first guess at the structure, which DFT may not use (4 atoms): 9 s on 4 vCPUs (AMD EPYC).", "r²SCAN single point, 4 runs (4 atoms): from 5 s to 9 s (both of those: 576 k-points, spin-polarised, light settings) on 4 vCPUs (Intel Xeon), summing to 29 s.", "r²SCAN relaxation (4 atoms, 810 k-points, 6 steps): 12 s on 4 vCPUs (Intel Xeon).", "r²SCAN relaxation (4 atoms, 4,046 k-points, 5 steps): 8 s on 16 vCPUs (Intel Xeon).", "r²SCAN single point with band energies (4 atoms, 968 k-points, bands at 364 k-points): 9 s on 4 vCPUs (Intel Xeon).", "Together these used 6.1 vCPU-minutes."]}}